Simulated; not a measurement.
{"series": "The residual resistivity of IrAl (CsCl type) with Al on sites of Ir", "what_changes": "their number", "about": "These values are gathered from the members' own records, and the series may have further members that aren't given here. A pair of members is compared in the methods that have both. The methods disagree on it if two put it in opposite orders, each by more than any stated margin, and it's otherwise too close to tell if one is within that margin. Signs are counted likewise. A percentage is null where the mean size is within the margin. Agreement between methods doesn't show that they're right.", "quantities": [{"quantity": "the residual resistivity, in µΩ·cm", "methods_and_checks": ["The Kubo–Greenwood formula on plane-wave DFT in VASP, with our own extrapolation from an added scattering rate η to none, in three random supercells of about 200 sites, with their atoms at rest after relaxations by a learned potential and then PBEsol. The cells' scatter leaves a value unsure by several per cent or more, in all the methods alike, so close members' order is unsure. We didn't calculate whether a crystal would hold so much disorder. We compared about 680 of our results with about 3 defects for each 100 sites, in PBEsol, with the dilute limit by another method and program, which they needn't match exactly. In hosts with ample carriers, about 530 defects with no spin gave a median of 0.99 times that limit, with four fifths between 0.78 and 1.22 times, and all between 0.3 and 2.5. Another 70 weak scatterers, whose limit is under 5 µΩ·cm, gave 0.8 to 2.3 times, and 34 that were run with spin 0.2 to 1.9. In semimetals and other hosts with few carriers, 46 gave 0.1 to 3.3 times. That leaves out the cases that we call unresolved and ten whose guests lay in another place, and no larger amount was compared. The functionals share these errors, so their spread is no bound on them. This method narrowly passed its lab check on crystals. r²SCAN (or PBEsol, for three with moments) was off by a factor of 1.32 on average, where our limit for passing is 1.35, against the measured residual resistivities of 21 crystals with 2 to 26% of vacancies or solutes. It gave 0.6 to 1.3 times the measured value, but 3.5 times for one nitride whose perfect crystal is unstable. It put in the right order all ten pairs that differ only in amount, and whose measured values differ by over 20%. None had interstitials or exchanged atoms, and none was of NiAl, TiN, Ru, Mo, Rh or Ir."], "members": [{"member": "2.8 for each 100 of all its sites, which is 6% of its Ir sites", "note": "In r²SCAN, PBEsol and LDA the cells differ so much that the value is over 15% unsure. In r²SCAN, PBEsol and LDA a higher range of η moves the value by over 20%. Spin–orbit coupling, which these values lack, raised the resistivity of a lone defect of their sort by 46% in our other runs.", "r²SCAN": 46.9, "PBEsol": 48.0, "LDA": 46.0}, {"member": "6.1 for each 100 of all its sites, which is 12% of its Ir sites", "note": "In r²SCAN, PBEsol and LDA the cells differ so much that the value is over 15% unsure. In r²SCAN, PBEsol and LDA a higher range of η moves the value by over 20%. Spin–orbit coupling, which these values lack, raised the resistivity of a lone defect of their sort by 46% in our other runs.", "r²SCAN": 96.7, "PBEsol": 92.7, "LDA": 90.5}, {"member": "11.8 for each 100 of all its sites, which is 24% of its Ir sites", "note": "Spin–orbit coupling, which these values lack, raised the resistivity of a lone defect of their sort by 46% in our other runs. A cell changed its shape by 10%, which a film's surroundings might not allow. So it may no longer have the named structure.", "r²SCAN": 104.0, "PBEsol": 103.0, "LDA": 103.0}], "agreement": {"margin": 2.0, "all methods": {"on_each_member's_sign": {"agree": 3, "disagree": 0}, "on_each_pair's_order": {"agree": 3, "disagree": 0}}, "PBEsol against r²SCAN": {"on_each_member's_sign": {"agree": 3, "disagree": 0}, "on_each_pair's_order": {"agree": 3, "disagree": 0}, "mean_difference": -1.3, "mean_absolute_difference_as_percent_of_the_mean_size": 2.5, "mean_absolute_difference_in_changes_between_members_as_percent_of_their_mean_size": 8.9}, "LDA against r²SCAN": {"on_each_member's_sign": {"agree": 3, "disagree": 0}, "on_each_pair's_order": {"agree": 3, "disagree": 0}, "mean_difference": -2.7, "mean_absolute_difference_as_percent_of_the_mean_size": 3.3, "mean_absolute_difference_in_changes_between_members_as_percent_of_their_mean_size": 9.3}}}]}